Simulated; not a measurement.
{"formula": "RbLaW2O8", "space_group": "C2/m", "property": "point defect", "of": {"defect": "W vacancy", "site": ["W", "4i", 0.3024, 0, 0.0672]}, "method": {"name": "DD-RSH-CAM supercell at one k-point, with the atoms held where r²SCAN left them after a search in PBEsol, and corrected for its size", "program": "VASP 6.6.1, with our DFT code for the band gap and the permittivities, and pydefect 0.10.1 for the correction"}, "notes": ["Each charge's spin was chosen at a k-point that splits degenerate levels, and in PBEsol unless another came close there, so a higher one may be the true one. Only the nearest neighbours are listed, so longer bonds may be left out.", "The remaining notes are on the crystal's structure and ground state.", "In a wide-gap oxide of Ti, V, Nb, Ta, Mo or W, the gap in r²SCAN is typically 0 to 15% below the measured edge of absorption, by our tests."], "caution": "Some of these results are doubtful; see the notes after them.", "values": {"host_band_gap_eV": 6.7, "stable_charges": null, "transition_levels": [{"charges": "+3/+1", "above_valence_band_eV": null, "below_conduction_band_eV": null}, {"charges": "+1/-1", "above_valence_band_eV": null, "below_conduction_band_eV": null}, {"charges": "-1/-3", "above_valence_band_eV": null, "below_conduction_band_eV": null}, {"charges": "-3/-6", "above_valence_band_eV": 5.33, "below_conduction_band_eV": 1.37}]}, "structure": {"cell": {"a": 10.39, "b": 10.941, "c": 7.682, "beta": 126.03}, "sites": [["Rb", "4i", 0.1853, 0, 0.5322], ["La", "4g", 0, 0.1973, 0], ["W", "4h", 0, 0.3369, 0.5], ["W", "4i", 0.3024, 0, 0.0672], ["O", "4i", 0.0836, 0, 0.9084], ["O", "4i", 0.4859, 0, 0.6547], ["O", "8j", 0.0438, 0.2389, 0.3571], ["O", "8j", 0.1667, 0.3745, 0.0519], ["O", "8j", 0.2154, 0.3743, 0.7307]], "relaxed_in": "r²SCAN", "starting_structure": "a measured one from the Crystallography Open Database"}, "ground_state": {"method": "r²SCAN", "program": "our DFT code", "energy_above_hull_meV_per_atom": 0, "magnetic_order": "none"}, "notes_on_the_results": {"notes": ["Charges from +4 to −6 were calculated, in a supercell of 96 atoms whose images lie 10.9 Å apart. There, at one mean-value k-point, away from Γ, VASP relaxed 95 defect structures with PBEsol, and then, with r²SCAN, the best at each charge that the defect held. A relaxation stops, often at its first step in the second functional, once it is predicted to gain under 4 meV more in the first or 8 meV in the second, and that gain is counted. One that runs out of steps may have up to 50 meV left. The size correction (after Kumagai and Oba) uses a static permittivity of 12.3 to 14.2 by axis. Of two sites it is on the one that is lowest at a charge of −6, by 1.10 eV in PBEsol. Its other charges were started only there, and on another site its levels may differ.", "VASP then ran DD-RSH-CAM on eleven of the defect's structures and on the perfect cell, with the atoms held. Those are the states that were stable in r²SCAN or might become so, and the hybrid hasn't tested any other charge. The valence-band top is the perfect cell's highest level, moved by r²SCAN's step from its k-point to the true top, and the gap of 6.7 eV is DD-RSH-CAM's by our DFT code. These values leave out spin–orbit coupling, which narrows the ground state's gap by 0.08 eV. DD-RSH-CAM's share of exact exchange falls from 100% at short range to 26% at long range, which is the inverse of the crystal's electronic permittivity, and is half way between at 0.3 Å. Where a band edge is made of d levels whose shell isn't full, DD-RSH-CAM's gap can be far too wide: by 1 to 3 eV in the monoxides from MnO to NiO (Liu et al., 2020, J. Phys.: Condens. Matter 32, 015502). In our tests it is 0.7 eV too wide in TiO₂, whose shell is empty, and in LiCoO₂, whose cobalt has no moment, it is 6.5 eV where HSE06 gives 4.2.", "The study in r²SCAN has these doubts. The closed shell at a charge of +2 came out unstable beside a stable open one, from whose structure it wasn't started. So a lower form or spin of it may have been missed, and its energy and levels aren't settled. The closed shell at a charge of 0 came out unstable beside a stable open one, from whose structure it wasn't started. So a lower form or spin of it may have been missed, and its energy and levels aren't settled. That charge may be the lowest in mid-gap, so the energy there isn't settled. With the Fermi level at the conduction-band bottom, La on W's site and a distant vacancy of La together may cost less, so there this vacancy may turn into such a pair. The hybrid ran only on its structures, so a level beside a charge of +2 and 0 isn't settled here either.", "At a charge of −2 its lowest structure was run only without spin, between two states that have spin. So a lower state there may have been missed, and the level that skips it isn't settled.", "A hybrid can put a charge's structures and spins in another order than r²SCAN does, and tends to favour bonds between anions. So any other one that r²SCAN had relaxed was to be repeated too, if by r²SCAN's differences of energy it would come within 0.2 eV of being stable in DD-RSH-CAM, or within 0.8 eV where it has more such bonds than r²SCAN's choice. That added four runs, at a charge of +3, +1 and −2. For the charge of −2, a state with one more such bond and no unpaired electron lies 0.09 eV below the first one that DD-RSH-CAM ran, and takes its place. r²SCAN had put it about as low as its own choice.", "As the Fermi level rises through the gap, the defect's charge seems to go from +3 to +1, then −1, then −3, then −6. (+3/+1) isn't settled, and came out 1.53 eV above the valence-band top and 5.17 eV below the conduction-band bottom. It takes more than one electron at once (negative U), and there the charge +2 lies 1.93 eV higher. (+1/−1) isn't settled, and came out 3.49 eV above the valence-band top and 3.21 eV below the conduction-band bottom. It takes more than one electron at once (negative U), and there the charge 0 lies 0.52 eV higher. (−1/−3) isn't settled, and came out 4.11 eV above the valence-band top and 2.59 eV below the conduction-band bottom. It takes more than one electron at once, but there the charge −2 lies 0.10 eV higher, so near that a negative U isn't shown. (−3/−6) lies 5.33 eV above the valence-band top and 1.37 eV below the conduction-band bottom. It takes more than one electron at once (negative U), and there the charge −4 lies 0.35 eV higher and −5 lies 0.01 eV higher.", "At a charge of −6, its 6 nearest O (at first 1.78 to 2.16 Å away) move about 0.35 Å outwards. At a charge of −3, with one unpaired electron and 95% of the atoms' spin on two O, one O atom nearby moves 2.4 Å, into the empty site, and then has 1 O at 1.37 Å. At a charge of −1, with one unpaired electron and 84% of the atoms' spin on two O, one O atom nearby moves 1.8 Å, into the empty site, and then has 2 O at 1.37 to 1.39 Å. At a charge of +1, with three unpaired electrons and 83% of the atoms' spin on three O, one O atom nearby moves 1.6 Å, and then has 1 O at 1.24 Å, while one other O atom moves 1.4 Å, and 4 atoms have between them formed 2 O–O bonds of 1.24 to 1.32 Å. At a charge of +3, with one unpaired electron and 86% of the atoms' spin on three O, one O atom nearby moves 2.2 Å, into the empty site, and then has 1 O at 1.24 Å, and 6 atoms have between them formed 3 O–O bonds of 1.24 to 1.47 Å.", "At a charge of +3, DD-RSH-CAM leaves a force of 3.3 eV/Å, net of any in the perfect cell, on an atom, so that state might gain up to some tenths of an eV by relaxing.", "At a charge of +4 and −2 at least one starting structure didn't settle, or rearranged the whole cell, and is left out. At a charge of −4 or above, the vacancy's holes can bond the anions around it in many ways. So further starting structures brought those anions together, or moved one towards the empty site. The most promising new structures, if any, were also relaxed in r²SCAN, and count where it finds them clearly lower. A still lower one isn't ruled out. At a charge of −6 the correction for the cell's size is 4.7 eV. It takes the charge as a point, and hasn't been tested here at so high a charge, so what rests on that state is less sure than usual.", "Another form of this crystal is 2 meV per atom lower, so this one may be unstable to a distortion that this supercell can't hold."], "on_the_method": {"known_error": "This sort of defect wasn't checked systematically, but donors' levels deeper than 0.1 eV were 0.4 eV from measured ones on average, and anion vacancies' 0.2 eV."}}, "run_times": {"this_property": ["Our DFT code, r²SCAN DFPT permittivity and Born charges with their ground state (24 atoms, 3×3×3 k-mesh, further k-points of its own for the field's response): 16 s on 16 vCPUs (AMD EPYC).", "Our DFT code, RPA@r²SCAN dielectric matrix at one q-point with its ground state (24 atoms, 1 k-point, 1,473 empty bands, 150 eV screening cutoff): 15 s on 16 vCPUs (AMD EPYC).", "Our DFT code, DD-RSH-CAM single point (24 atoms, 16 k-points): 2.0 min on 16 vCPUs (Intel Xeon).", "Our DFT code, DD-RSH-CAM's screened stand-in single point with band energies (24 atoms, 16 k-points, bands at 4 k-points): 2.8 min on 16 vCPUs (Intel Xeon).", "Our DFT code, r²SCAN single point (24 atoms, 3×3×3 k-mesh): 12 s on 4 vCPUs (Intel Xeon 6975P-C).", "Our DFT code, HSE06 single point with band energies (24 atoms, 16 k-points, bands at 4 k-points): 57 s on 16 vCPUs (AMD EPYC).", "Our DFT code, r²SCAN single point with band energies (24 atoms, 60 k-points, bands at 4 k-points): 9 s on 16 vCPUs (Intel Xeon).", "Our DFT code, r²SCAN DFPT Γ-point phonons, permittivity and Born charges with their ground state (24 atoms, 3×3×3 k-mesh, further k-points of its own for the field's response): 6 s on one H100 GPU.", "pydefect, finite-size charge corrections, 111 runs: 2 to 4 s each on 4 vCPUs, summing to 4.4 min.", "Its runs, timed or not, include those on the perfect crystal, and the semilocal search for the defect's structures."]}}